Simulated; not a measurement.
{"formula": "Mg4NiAu3", "space_group": "P4/mmm", "property": "Bader charges", "method": {"name": "r²SCAN, with Bader's analysis of the density", "program": "our DFT code", "known_error": "In our tests on over 100 crystals, our DFT code's and VASP's mean charges of an element differed by 0.01 e in the median, and by about 0.3 e at most, in perchlorates, where our DFT code's match a calculation with all the electrons."}, "notes": ["A Bader charge is not an oxidation state: in a salt it's usually smaller, and in an alloy it also counts how the atoms share the space.", "Our own script averages the atoms' charges, and gives any maximum of the density on a bond between two like atoms of a non-metal or metalloid to those atoms.", "Electrons between the atoms, as in an electride, count as an atom's unless the density has a maximum there.", "The values leave out spin–orbit coupling."], "structure": {"cell": {"a": 3.219, "c": 12.782}, "sites": [["Mg", "2g", 0, 0, 0.1113], ["Mg", "2g", 0, 0, 0.3694], ["Ni", "1c", 0.5, 0.5, 0], ["Au", "1d", 0.5, 0.5, 0.5], ["Au", "2h", 0.5, 0.5, 0.2367]], "relaxed_in": "r²SCAN", "starting_structure": "a calculated one from the Alexandria database"}, "values": {"mean_charges_e": {"Mg": 1.6, "Ni": -1.52, "Au": -1.63}, "mean_basin_volumes_Å3": {"Mg": 5.6, "Ni": 23.4, "Au": 28.9}}, "ground_state": {"method": "r²SCAN", "program": "our DFT code", "energy_above_hull_meV_per_atom": 40, "magnetic_order": "none"}, "run_times": {"this_property": ["Our DFT code, r²SCAN single point with Bader charges (8 atoms, 676 k-points): 24 s on 4 vCPUs (AMD EPYC)."]}}